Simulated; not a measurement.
{"formula": "CePt5Sb", "space_group": "P-1", "property": "Mössbauer parameters", "of": {"nucleus": "121Sb"}, "method": {"name": "r²SCAN", "program": "dft", "known_error": "In our tests its isomer shifts missed 16 measured ones by 0.5 mm/s on average, and its quadrupole couplings missed 83 measured ones of various elements, three of them Sb's, by 10% in the median."}, "notes": ["The parameters are for atoms at rest. Velocities are for the γ ray of 37.13 keV. The coupling is eQVzz, for the ground level's tabulated quadrupole moment Q of −543 mb (Stone, IAEA, INDC(NDS)-0833, 2021).", "The hyperfine field rests on the calculated magnetic order, leaves out its orbital and dipolar parts, and isn't given as a value. At Sb in Pd₂MnSb it was 15% too large (Phys. Rev. C 13, OSTI 7362589).", "The isomer shift is against InSb, from the density at the nucleus by a straight line that is fitted to the measured shifts of 16 sites. In our tests that line put InSb itself at +0.47 mm/s, and not at zero. How well it ranks similar crystals hasn't been tested.", "Spin–orbit coupling is left out, which can move the gradients at and beside Ce, Pt and Sb. In our tests it moved some heavy elements' by next to nothing, and Bi's in Bi₂Se₃ by over half.", "The gradients are those of the magnetic state, whose order, uneven filling of the orbitals or slight distortion can give a site a gradient or an asymmetry that the structure's symmetry forbids.", "The remaining notes are on the crystal's structure and ground state.", "r²SCAN leaves the 4f electron of trivalent Ce at the Fermi level, which can make an insulator a metal. A partly filled 4f shell has several states in r²SCAN, and a calculation can end in one that is up to 0.1 eV per atom above the lowest.", "r²SCAN can give a metal moments that are too large, or that the real one lacks, and can choose the wrong order."], "caution": "The crystal's structure or ground state is in some doubt; see the notes after the results.", "values": {"sites": {"Sb": {"isomer_shift_mm_per_s": 1.12, "quadrupole_coupling_mm_per_s": 10.59, "Vzz_1e21_V_per_m2": -24.1, "asymmetry": 0.04, "Vzz_axis": "towards a neighbouring Pt", "contact_hyperfine_field_T": null}}}, "structure": {"cell": {"a": 5.363, "b": 5.371, "c": 10.805, "alpha": 103.39, "beta": 90.86, "gamma": 119.68}, "sites": [["Ce", "1a", 0, 0, 0], ["Ce", "1f", 0.5, 0, 0.5], ["Pt", "2i", 0.0184, 0.1391, 0.721], ["Pt", "2i", 0.125, 0.6949, 0.7238], ["Pt", "2i", 0.1588, 0.3309, 0.498], ["Pt", "2i", 0.33, 0.6175, 0.9404], ["Pt", "2i", 0.4256, 0.4116, 0.2834], ["Sb", "2i", 0.3955, 0.7947, 0.1833]], "relaxed_in": "r²SCAN", "starting_structure": "a measured one from the Crystallography Open Database"}, "ground_state": {"method": "r²SCAN", "program": "dft", "energy_above_hull_meV_per_atom": 0, "magnetic_order": "antiferromagnetic", "kind_of_order_is_decided_in_this_method": false}, "notes_on_the_results": {"notes": ["At Sb the calculation gives a contact hyperfine field of size 3.9 T.", "By Löwdin's projections, Sb's valence shell holds 1.58 s and 3.24 p electrons, of which the p orbital along the axis of Vzz holds 1.19 electrons, and the two across it 1.03 each on average. These counts move charge from anions to cations, so they compare only between sites with like neighbours, and to about 0.03 electron. In our tests an imbalance of under 0.2 electron followed the gradient poorly. In a few test crystals an s electron was worth about −19 mm/s of shift, and a p electron +1.", "The remaining notes are on the crystal's structure and ground state.", "The crystal's relaxation began in space group R-3 with 14 atoms in the primitive cell, and didn't keep that symmetry.", "The magnetic order is undecided, since the lowest states are too close to rank with confidence."]}, "run_times": {"this_property": ["r²SCAN single point with electric field gradients, with its SCF unconverged, 2 runs (28 atoms, spin-polarised): 8.9 min (112 k-points) and 17 min (200 k-points) on 16 vCPUs (AMD EPYC).", "r²SCAN single point with electric field gradients, 2 runs (28 atoms, spin-polarised): 31 min (112 k-points) and 64 min (200 k-points) on 32 vCPUs.", "r²SCAN single point, with its SCF unconverged (28 atoms, 192 k-points, spin-polarised): 19 min on 16 vCPUs (AMD EPYC).", "r²SCAN single point (28 atoms, 192 k-points, spin-polarised): 96 min on 32 vCPUs (Intel Xeon).", "Together these used 114 vCPU-hours."]}}